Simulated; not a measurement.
{"formula": "K3BS3O12", "space_group": "Ibca", "property": "band gap", "method": {"name": "HSE06, without phonons or spin–orbit coupling, but for the values that name the coupling", "program": "dft"}, "structure": {"cell": {"a": 7.039, "b": 14.301, "c": 22.535}, "sites": [["K", "8d", 0.25, 0.0576, 0], ["K", "16f", 0.1411, 0.115, 0.3208], ["B", "8e", 0, 0.25, 0.0831], ["S", "8d", 0.25, 0.3139, 0], ["S", "16f", 0.1485, 0.1212, 0.1573], ["O", "16f", 0.0144, 0.1642, 0.6159], ["O", "16f", 0.0405, 0.0773, 0.2047], ["O", "16f", 0.0982, 0.1319, 0.4744], ["O", "16f", 0.1744, 0.2431, 0.0453], ["O", "16f", 0.2304, 0.1975, 0.8233], ["O", "16f", 0.2483, 0.0534, 0.1202]], "relaxed_in": "r²SCAN", "starting_structure": "a calculated one from the Materials Project"}, "values": {"band_gap_eV": 7.3, "gap_type": "direct", "valence_top_at": "Γ", "conduction_bottom_at": "Γ", "least_direct_gap_eV": 7.3, "band_gap_with_spin_orbit_eV": 7.3}, "ground_state": {"method": "r²SCAN", "program": "dft", "energy_above_hull_meV_per_atom": 0, "band_gap_eV": 6.15, "magnetic_order": "none"}, "notes_on_the_results": {"notes": ["Spin–orbit coupling doesn't change the gap in r²SCAN on this structure, and so is taken not to change HSE06's."], "on_the_method": {"known_error": "In our tests on 19 crystals other than halides to which it gave over 6 eV, HSE06 missed the measured gap, mostly an edge of absorption, by 0.65 eV on average, and was usually too narrow."}}, "run_times": {"this_property": ["HSE06 single point with band energies (76 atoms, 9 k-points, bands at 5 k-points): 46 s on 32 vCPUs (AMD EPYC).", "r²SCAN+SOC single point with band energies (76 atoms, 12 k-points, with a search for the band edges over many further k-points): 6.5 min on 16 vCPUs (Intel Xeon).", "Together these used 2.1 vCPU-hours.", "Of these, the runs added for a study of the band edges with spin–orbit coupling (methods run: r²SCAN+SOC) used 1.7 vCPU-hours.", "A calculation may also rest on runs that weren't added for it."]}}